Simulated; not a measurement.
{"material": "amorphous B₅₂Mg₂₀Ca₁₄Zr₁₄ oxide", "family": "silicate glasses and oxynitrides", "design": {"base": "B", "second": "Ca", "second_percent": 14, "third": "Mg", "third_percent": 20, "fourth": "Zr", "fourth_percent": 14, "nitrogen": 0}, "nominal_atomic_percent": {"B": 21.67, "Ca": 5.83, "Mg": 8.33, "O": 58.33, "Zr": 5.83}, "method": "One cell of this glass, which learned potentials quenched from the melt and DFT then relaxed. One cell's values scatter about the glass's. Springs kept the hot anions from pairing. So fast a quench leaves more disorder than a real glass has, and the composition may really crystallise or unmix. VASP then calculated the cells in r²SCAN+rVV10 at one k-point, without spin. A cell counts as relaxed if no force is over 0.15 eV/Å. A learned potential proposes how the ions follow a strain or a field, and directions in which it slides are pinned. That can leave one cell's modulus a fifth too high. The moduli are Voigt's averages, an upper bound. Neighbours are counted within 1.32 times the cation's usual distance to its three nearest anions, and their means are over the cations. The mean bond length averages each kind of bond's median. The formation energy is from the elements' crystals and molecules, whose runs had their own cutoff and k-meshes, with no correction. The electrons' responses are plain r²SCAN's. The spectrum is of independent electrons on a finer mesh, with the empty bands raised by HSE06's shift. Tauc's line is fitted where α is 30,000 to 200,000 per cm, and no gap is given where it ends well below the cells' lowest transitions. The index is at 633 nm, from ε∞ in a finite field, with that spectrum's dispersion.", "check_against_measurements": {"summary": "Against measurements on dense films and bulk glasses of oxides and oxynitrides, this method's mean error, and its root-mean-square error in a change, were: density 1% low and 5% (45 cases); Young's modulus 18% low and 21% (29 cases); index 1% high and 3% (34 cases); dielectric constant κ 3% low and 37% (76 cases); Tauc gap 13% low and 23% (31 cases, and 1 with no value). Over amorphous materials of all sorts, they were 1% high and 2% for 50 bond lengths, and 1% high and 13% for 53 coordination numbers. No formation energy or thermal conductivity was compared.", "properties": {"density": {"bar": "met", "least_change_taken_as_resolved": "12%"}, "Young's modulus": {"bar": "missed, with an error in a change of 21% (23% among films), against a bar of 11% and 64% for predicting no change", "least_change_taken_as_resolved": "26%"}, "refractive index": {"bar": "missed, with an error in a change of 4.1% among films, against a bar of 3.5% and 19% for predicting no change", "least_change_taken_as_resolved": "7%"}, "dielectric constant κ": {"bar": "missed, with an error in a change of 37% (45% among films), against a bar of 15% and 90% for predicting no change", "least_change_taken_as_resolved": "57%"}, "Tauc gap": {"bar": "missed, with an error in a change of 23%, against a bar of 9% and 39% for predicting no change", "least_change_taken_as_resolved": "26%"}, "mean bond length": {"bar": "missed, with an error in a change of 2.7% among films, against a bar of 2% and 22% for predicting no change", "least_change_taken_as_resolved": "4%"}, "mean coordination number": {"bar": "missed, with an error in a change of 13% (15% among films), against a bar of 10% and 69% for predicting no change", "least_change_taken_as_resolved": "17%"}}}, "atoms_in_the_cell": {"B": 22, "Ca": 6, "Mg": 9, "O": 60, "Zr": 6}, "density_g_per_cm3": 3.201, "youngs_modulus_gpa": 74.333, "mean_coordination": 4.581, "mean_bond_length_angstrom": 1.917, "formation_energy_ev_per_atom": -2.95, "static_dielectric_constant": 11.164, "refractive_index": 1.731, "tauc_gap_ev": 5.639, "bulk_modulus_gpa": 71.375, "shear_modulus_gpa": 28.02, "electronic_dielectric_constant": 2.938, "hse06_gap_between_levels_at_gamma_ev": 5.958, "failures": [], "structure_from_the_learned_potential": {"cubic_cell_side_angstrom": 10.495, "positions_angstrom": {"B": [[6.279, 8.991, 10.313], [0.839, 5.654, 0.536], [1.584, 2.776, 4.822], [5.634, 0.45, 9.024], [4.386, 7.45, 3.329], [8.307, 3.394, 2.323], [4.453, 4.937, 7.454], [3.415, 3.38, 2.933], [2.137, 6.909, 3.272], [3.85, 2.112, 0.633], [5.8, 9.947, 6.369], [8.843, 5.139, 8.12], [4.361, 4.19, 9.919], [9.821, 0.352, 8.756], [2.067, 1.161, 6.675], [3.353, 0.011, 1.479], [1.369, 9.334, 5.846], [8.054, 6.469, 4.095], [8.513, 7.461, 8.15], [5.482, 0.709, 1.982], [4.23, 8.945, 9.033], [10.11, 1.083, 4.318]], "Ca": [[3.598, 7.658, 6.241], [5.575, 4.56, 4.964], [1.853, 4.206, 8.278], [0.928, 7.823, 8.535], [7.866, 2.013, 7.441], [3.672, 6.704, 0.367]], "Mg": [[1.691, 1.233, 9.556], [5.965, 3.582, 1.673], [3.627, 10.384, 4.236], [4.645, 2.013, 6.91], [10.037, 5.76, 2.709], [6.645, 7.091, 6.6], [0.897, 9.259, 2.704], [8.935, 7.578, 0.62], [9.219, 3.044, 10.155]], "O": [[8.215, 6.981, 2.789], [4.824, 0.286, 5.851], [10.373, 10.237, 4.201], [5.209, 8.285, 9.84], [4.061, 3.856, 6.769], [5.215, 1.834, 1.058], [0.715, 2.839, 10.354], [8.911, 1.139, 9.52], [3.049, 2.707, 1.759], [4.67, 10.033, 1.55], [5.571, 8.692, 6.775], [4.815, 8.584, 3.978], [4.61, 3.893, 3.129], [10.042, 6.066, 0.734], [6.817, 6.651, 4.647], [1.334, 4.888, 1.59], [0.973, 3.709, 5.734], [0.383, 10.286, 9.364], [5.007, 4.748, 0.433], [8.922, 1.348, 4.97], [3.383, 6.663, 3.9], [9.805, 1.461, 1.683], [6.908, 0.279, 2.086], [7.07, 0.058, 6.389], [9.564, 3.87, 2.623], [9.736, 9.147, 1.503], [4.446, 10.277, 8.759], [1.013, 6.433, 3.894], [8.312, 8.078, 6.947], [0.551, 2.033, 3.971], [5.87, 1.619, 8.458], [9.095, 5.848, 4.694], [2.258, 9.047, 4.885], [6.336, 2.619, 5.793], [2.414, 1.706, 5.427], [5.109, 5.946, 6.824], [2.239, 1.882, 7.795], [2.075, 7.641, 2.144], [1.6, 5.98, 9.953], [1.655, 10.353, 6.761], [9.523, 0.334, 7.423], [7.87, 6.174, 8.182], [6.579, 10.245, 9.823], [5.095, 1.034, 3.347], [7.866, 3.428, 1.023], [1.956, 6.245, 6.869], [8.587, 3.884, 8.509], [5.1, 7.091, 2.241], [3.154, 8.248, 8.723], [7.335, 3.045, 3.259], [2.474, 10.4, 2.468], [2.296, 3.505, 3.75], [3.101, 0.847, 0.373], [9.146, 7.973, 9.193], [4.093, 5.042, 8.817], [3.75, 2.954, 9.946], [7.616, 9.477, 4.253], [10.067, 5.526, 7.644], [0.295, 8.524, 6.192], [7.147, 8.474, 0.74]], "Zr": [[0.837, 2.918, 1.922], [6.807, 1.28, 4.449], [8.656, 0.163, 0.901], [6.641, 8.482, 2.849], [9.004, 9.673, 5.816], [0.488, 5.648, 5.766]]}}, "structure_relaxed_by_dft": {"cubic_cell_side_angstrom": 10.457, "positions_angstrom": {"B": [[6.27, 8.966, 10.26], [0.843, 5.627, 0.533], [1.598, 2.776, 4.816], [5.62, 0.484, 9.004], [4.369, 7.412, 3.325], [8.285, 3.364, 2.31], [4.409, 4.946, 7.426], [3.419, 3.373, 2.916], [2.14, 6.867, 3.258], [3.841, 2.1, 0.622], [5.764, 9.921, 6.362], [8.795, 5.151, 8.097], [4.361, 4.179, 9.88], [9.789, 0.354, 8.718], [2.065, 1.128, 6.639], [3.351, 10.442, 1.468], [1.336, 9.273, 5.79], [8.01, 6.425, 4.079], [8.461, 7.463, 8.144], [5.478, 0.701, 1.97], [4.228, 8.927, 8.97], [10.076, 1.086, 4.3]], "Ca": [[3.585, 7.655, 6.22], [5.514, 4.564, 4.95], [1.858, 4.168, 8.245], [0.922, 7.786, 8.526], [7.824, 2.017, 7.422], [3.689, 6.683, 0.341]], "Mg": [[1.69, 1.212, 9.526], [5.967, 3.562, 1.658], [3.595, 10.357, 4.231], [4.589, 2.018, 6.907], [9.997, 5.739, 2.701], [6.61, 7.074, 6.582], [0.906, 9.201, 2.714], [8.884, 7.527, 0.636], [9.197, 3.056, 10.094]], "O": [[8.175, 6.929, 2.766], [4.78, 0.29, 5.846], [10.356, 10.2, 4.199], [5.213, 8.253, 9.763], [4.001, 3.859, 6.752], [5.209, 1.82, 1.04], [0.721, 2.828, 10.309], [8.891, 1.149, 9.49], [3.045, 2.689, 1.749], [4.677, 9.97, 1.528], [5.543, 8.669, 6.787], [4.787, 8.551, 3.981], [4.619, 3.884, 3.1], [9.996, 6.02, 0.717], [6.773, 6.609, 4.635], [1.339, 4.873, 1.598], [1.002, 3.705, 5.746], [0.38, 10.233, 9.337], [5.024, 4.728, 0.428], [8.875, 1.347, 4.932], [3.377, 6.611, 3.902], [9.812, 1.427, 1.716], [6.905, 0.282, 2.088], [7.032, 0.074, 6.365], [9.534, 3.857, 2.607], [9.706, 9.089, 1.525], [4.435, 10.267, 8.728], [0.998, 6.419, 3.875], [8.26, 8.073, 6.938], [0.552, 2.046, 3.976], [5.845, 1.66, 8.442], [9.057, 5.817, 4.685], [2.232, 8.988, 4.832], [6.278, 2.631, 5.781], [2.427, 1.686, 5.398], [5.07, 5.946, 6.788], [2.252, 1.839, 7.768], [2.095, 7.6, 2.125], [1.609, 5.952, 9.915], [1.621, 10.292, 6.706], [9.495, 0.353, 7.383], [7.812, 6.172, 8.175], [6.571, 10.228, 9.786], [5.063, 1.016, 3.332], [7.85, 3.364, 1.004], [1.967, 6.232, 6.857], [8.555, 3.885, 8.464], [5.079, 7.062, 2.226], [3.141, 8.235, 8.668], [7.304, 3.036, 3.245], [2.476, 10.348, 2.463], [2.31, 3.502, 3.747], [3.091, 0.829, 0.368], [9.101, 7.971, 9.186], [4.083, 5.052, 8.794], [3.734, 2.949, 9.9], [7.589, 9.415, 4.245], [10.019, 5.557, 7.624], [0.271, 8.449, 6.148], [7.122, 8.451, 0.738]], "Zr": [[0.848, 2.902, 1.923], [6.764, 1.3, 4.44], [8.652, 0.152, 0.897], [6.6, 8.459, 2.832], [8.958, 9.64, 5.794], [0.492, 5.651, 5.754]]}}, "run_times": ["melt and quench on the learned potential PET-MAD-S 1.6 (with VASP's single points, to correct its pressure), 6 runs (101 to 103 atoms): 3,560 to 3,799 s each on 4 vCPUs (Intel Xeon).", "r²SCAN+rVV10 relaxation in VASP, 6 runs (101 to 103 atoms): 378 to 1,319 s each on 16 vCPUs (AMD EPYC, Intel Xeon).", "r²SCAN response to a field in VASP, 4 runs (101 to 103 atoms): 827 to 1,421 s each on 16 vCPUs (AMD EPYC, Intel Xeon).", "r²SCAN+rVV10 force constants in VASP, 4 runs (101 to 103 atoms): 491 to 785 s each on 16 vCPUs (AMD EPYC, Intel Xeon).", "r²SCAN+rVV10 elastic constants in VASP, 6 runs (101 to 103 atoms): 594 to 1,136 s each on 16 vCPUs (AMD EPYC, Intel Xeon).", "HSE06 levels in VASP, 4 runs (101 to 103 atoms): 121 to 216 s each on 16 vCPUs (AMD EPYC, Intel Xeon).", "r²SCAN optical spectrum in VASP, 4 runs (101 to 103 atoms): 336 to 718 s each on 16 vCPUs (AMD EPYC, Intel Xeon)."]}